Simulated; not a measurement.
{"formula": "C3H5LiO2", "space_group": "P2_1/c", "property": "refractive index and optical absorption", "method": {"name": "r²SCAN+rVV10 by independent particles, moved to HSE06's gap, without excitons, local fields, phonons or spin–orbit coupling", "program": "dft", "known_error": "In our tests on 54 crystals with direct gaps over 1.2 eV, it missed the refractive index measured below the gap by 3% on average, while Abbe numbers were about a quarter too high, and absorption near the edge was often only half the measured."}, "notes": ["Local fields would lower the index and the absorption most for light polarised perpendicular to its layers. In our tests on four layered semiconductors, that index less the one within the layers was 0.2 to 0.6 too high, so a large birefringence may be half the real one, and a small one many times too small or of the wrong sign.", "The onsets share the error of HSE06's gap. In our tests on 19 crystals other than halides to which it gave over 6 eV, HSE06 missed the measured gap, mostly an edge of absorption, by 0.65 eV on average, and was usually too narrow.", "Coordinates of k are in the reciprocal axes of the conventional cell.", "The remaining notes are on the crystal's structure and ground state.", "The gap in r²SCAN+rVV10 is typically 20 to 30% too narrow, by our tests."], "values": {"refractive_index_at_long_wavelengths": 1.53, "electronic_permittivity": 2.33, "refractive_index_at_589_nm": 1.54, "refractive_index_at_589_nm_by_polarisation": {"at 35° from a": 1.48, "at 38° from c": 1.55, "along b": 1.58}, "birefringence_at_long_wavelengths": 0.099, "birefringence_at_589_nm": 0.105, "abbe_number": 66, "onset_of_direct_absorption_at_1_per_μm_eV": 7.15, "onset_above_band_gap_eV": 0.08, "onset_of_direct_absorption_at_10_per_μm_eV": 7.34, "direct_absorption_at_589_nm_per_μm": 0, "efficiency_of_an_ideal_solar_cell_0.5_μm_thick_by_direct_absorption_percent": 0.0}, "structure": {"cell": {"a": 9.455, "b": 4.931, "c": 8.365, "beta": 93.25}, "sites": [["Li", "4e", 0.0061, 0.1001, 0.3553], ["H", "4e", 0.2147, 0.1639, 0.133], ["H", "4e", 0.3188, 0.7027, 0.2007], ["H", "4e", 0.3194, 0.1903, 0.9696], ["H", "4e", 0.4268, 0.7276, 0.0368], ["H", "4e", 0.4525, 0.5453, 0.6997], ["C", "4e", 0.1512, 0.5932, 0.4413], ["C", "4e", 0.2675, 0.0424, 0.0439], ["C", "4e", 0.3725, 0.6541, 0.6254], ["O", "4e", 0.0868, 0.0472, 0.833], ["O", "4e", 0.1214, 0.6624, 0.9678]], "relaxed_in": "r²SCAN+rVV10", "starting_structure": "a measured one from the Crystallography Open Database"}, "ground_state": {"method": "r²SCAN+rVV10", "program": "dft", "energy_above_hull_meV_per_atom": 58, "magnetic_order": "none"}, "notes_on_the_results": {"notes": ["Every transition is moved up by 1.39 eV, which makes the least direct gap 7.07 eV, as in HSE06. That is also its band gap.", "The transition across r²SCAN+rVV10's least direct gap, at the zone-boundary point k = (0.5, 0, 0), is weak: its Kane energy 2|p|²/m is 0.05 eV, as a mean over polarisations. The first transition at that point whose mean Kane energy is 1 eV or more lies 1.30 eV higher.", "Some polarisation reaches 1 per μm at 7.08 eV, and at 7.33 eV all of them do, a spread of 0.24 eV. The first polarisation lies at 18° from c and the last at 5° from a, 64° apart.", "Up to 14 eV, the mean ε₂, smoothed, has peaks of 0.53 at 7.4 eV, 1.8 at 8.1 eV, 1.6 at 8.9 eV and 2.1 at 11.5 eV.", "The remaining notes are on the crystal's structure and ground state.", "Its volume ends 5% smaller than in the measured structure from which it began. The calculation leaves out thermal and zero-point expansion."]}, "run_times": {"this_property": ["HSE06 single point with band energies (44 atoms, 18 k-points, bands at 7 k-points): 31 s on 16 vCPUs (AMD EPYC).", "r²SCAN+rVV10 single point with independent-particle optics, 2 runs (44 atoms, 48 k-points): 17 s (1 k-point for the optics, 74 empty bands) and 2.4 min (106 empty bands) on 16 vCPUs (AMD EPYC).", "Together these used 51 vCPU-minutes."]}}